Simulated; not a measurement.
{"material": "anatase TiO₂ with 2 Y for Ti and 1 O vacancy in 8 formula units, in the lowest arrangement found, stress-free", "wanted": "its permittivity, soft modes and gap, as a capacitor's dielectric", "series": ["anatase TiO₂ with 2 M for Ti and 1 O vacancy in 8 formula units, in the lowest arrangement found, stress-free: M changes", "anatase TiO₂ with n times 2 Y for Ti and 1 O vacancy, in the lowest arrangement found, stress-free: the share changes", "anatase TiO₂ with 2 Y for Ti in 8 formula units, made neutral, in the lowest arrangement found, stress-free: what makes it neutral changes"], "method": "Plane-wave PAW DFT in VASP 6.6.1 (a patched build, r10), at 0 K and without spin, in a neutral periodic cell, Ti₆Y₂O₁₅. It has a cutoff of 600 eV, mostly the GW potentials, a correction for Pulay stress, and 8 k-points, moved a quarter of a step off Γ. The learned potential PET-MAD relaxed all 13 distinct arrangements of the added and missing atoms. It then searched for distortions from 215 shaken starts, and PBEsol relaxed its lowest 5 minima and went on from the lowest. The arrangements had two searches, of which the second and longer favoured symmetric ones, and replaced the first only if PBEsol put it 3 meV per formula unit lower. Each functional relaxed the atoms and the lattice itself, and went on downhill wherever a vibration at Γ was unstable, alone or with a strain, whose stiffness was taken from the learned potential. So only distortions with this cell's period were tried. Force constants are by central differences: along all 66 directions in PBEsol, and along the soft and polar ones (25 in r²SCAN+rVV10 and 27 in the LDA) in the others, with PBEsol's between the rest. Optical permittivities and Born charges are by perturbation theory, which VASP doesn't have for meta-GGAs. So each permittivity that is labelled r²SCAN+rVV10 has that functional's structure and forces, but PBEsol's optical part and Born charges on that structure. For fields of 1 MV/cm, the atoms are relaxed at fixed strain under the field's forces on their zero-field Born charges, with the symmetry that the field leaves. Gaps are on a finer mesh through Γ. A hybrid's is for the r²SCAN+rVV10 structure, as PBEsol's gap there plus the hybrid's change from it on a coarse mesh. The dielectric-dependent hybrid is PBE0 with its share of exact exchange set to 1 over PBEsol's mean optical permittivity there.", "definitions": "Permittivities are relative and at fixed strain, for one domain with classical ions at 0 K, and have no part from moving walls, hopping defects or carriers. a, b and c are the conventional axes of the ideal anatase structure, as this cell deforms them. Where it shears them, values along a, b and c are along the three perpendicular directions that lie nearest to them. A mean is a third of the trace. A numerical range is for every force constant being 0.1 eV/Å² stiffer or softer, and a permittivity is given as over a value where a direction that carries a dipole is too flat to resolve. The permittivity between two fields is the change in electric displacement over the change in field, each applied to the relaxed cell. An axis's soft mode is the lowest transverse vibration that gives at least a tenth of the ions' permittivity along it, or else the one that gives most. Where several give about a tenth, a slight change in the forces can change which that is. A negative frequency is an imaginary one. A polar distortion is one that allows a polarisation which the ions on their ideal sites wouldn't, and may be only a dopant's off-centring. Shifts are from the nearest ideal sites, less the anions' mean shift. Their polarisation has no part from the electrons, and includes that of the atoms that move around a dopant or vacancy, which isn't ferroelectricity. Space groups hold within 0.012 Å, and coordinations are Hoppe's effective ones. A cell's framework is the bonds of the cations on Ti's sites, up to 1.3 times each one's mean length. The cell counts as its phase while it keeps most of the ideal framework's bonds, gains few others, and keeps roughly its shape, so it may be tilted, distorted, or rebuilt around a dopant.", "known_errors": ["Against measurements, where the first method is judged by marks that were set beforehand. In these checks alone, a cell with any polar distortion counts as having a 1/ε of 0, since none of the measured crystals is ferroelectric.", "1/ε of rutile, anatase, SnO₂ and GeO₂ at room temperature, in r²SCAN+rVV10, PBEsol and the LDA: 7 values are off by a mean 27%, 31% and 21%, or with signs −23%, −31% and −19% (mark 20%). That misses.", "1/ε of rutile, titanates and BaZrO₃ under 50 K, in r²SCAN+rVV10, PBEsol and the LDA: 6 values are off by a mean 32%, 49% and 31%, or with signs −27%, −49% and −2.7% (mark 20%). That misses.", "1/ε between undoped oxides or their axes, in r²SCAN+rVV10, PBEsol and the LDA: 20 changes are off by 23%, 24% and 26% of their mean size (mark 50%); the sign is right in 20, 20 and 20 of 20 (mark 80%). That passes. Scored again afterwards, with each polar cell's own permittivity: 20 changes are off by 24%, 26% and 26% of their mean size; the sign is right in 20, 19 and 20 of 20.", "1/ε with doping or alloying, in rutile, perovskites and MgO, where Al in rutile has only a sign, in r²SCAN+rVV10, PBEsol and the LDA: 7 changes are off by 132%, 122% and 136% of their mean size (mark 50%); the sign is right in 8, 5 and 7 of 10 (mark 80%). That misses. Scored again afterwards, with each polar cell's own permittivity: 7 changes are off by 62%, 72% and 63% of their mean size; the sign is right in 8, 6 and 7 of 10.", "SrTiO₃'s permittivity between ±1 MV/cm at room temperature, from a fit that is probably extrapolated, and which of two directions in rutile a field lowers more, in r²SCAN+rVV10, PBEsol and the LDA: 1 value is off by 39%, 54% and 17%, or with signs 39%, 54% and 17% (mark 30%); the sign is right in 1, 1 and 1 of 1 (mark 100%). That misses.", "Undoped oxides' soft modes at room temperature, in r²SCAN+rVV10, PBEsol and the LDA: 11 values are off by a mean 17%, 27% and 15%, or with signs −14%, −27% and −9% (mark 15%). That misses.", "Undoped oxides' lattice constants at room temperature, in r²SCAN+rVV10, PBEsol and the LDA: 12 values are off by a mean 0.2%, 0.3% and 1.2%, or with signs −0.2%, −0.3% and −1.2% (mark 0.5%). That passes.", "Undoped oxides' optical permittivity, which for the first method is PBEsol's on its structure, in r²SCAN+rVV10, PBEsol and the LDA: 7 values are off by a mean 15%, 16% and 15%, or with signs 15%, 16% and 15% (mark 10%). That misses.", "Undoped oxides' gaps, mostly optical ones, in HSE06, the dielectric-dependent hybrid, r²SCAN+rVV10, PBEsol and the LDA: 18 values are off by a mean 8%, 6%, 29%, 42% and 40%, or with signs −2.6%, 3.0%, −29%, −42% and −40% (mark 10%); 11 changes are off by 38%, 20%, 38%, 48% and 43% of their mean size (mark 50%); the sign is right in 10, 11, 10, 9 and 10 of 11 (mark 80%). That passes.", "A ferroelectric cell's permittivity is that of one frozen domain. So a dopant or strain that makes it more polar can lower it here, and yet raise it at room temperature, by bringing the Curie point nearer. No such permittivity has a check against measurements.", "A finer k-mesh moved a soft mode's force constant by up to 0.1 eV/Å² in rutile, anatase and SrTiO₃, which is about 3% of a permittivity of 100, and 30% of one of 1,000. Equivalent axes can differ by as much. Four cases were repeated whole on finer meshes, which moved their gaps by under 1%.", "In the first 63 repeats in Quantum ESPRESSO, with other potentials, PBEsol's 1/ε differed by a median 3%. Soft crystals differed more: KTaO₃'s permittivity was about 330 here and 2,500 there, and BaO's 109 and 75.", "A doped cell is one arrangement, and not an average over them. So the arrangement, and the cell's shape, can decide the sign of a change, and of a trend with the share.", "The learned potential slightly favours polar forms. Of the first 135 cells that were searched again from another seed, two ended lower, by 1 and 4 meV per formula unit. "], "doubts": ["Some of these results are doubtful; see the notes after them."], "static_permittivity_along_a_b_c": {"PBEsol": [18.8, 24.3, 21.7]}, "mean_static_permittivity": {"PBEsol": 21.6}, "optical_permittivity_along_a_b_c": {"PBEsol": [5.18, 4.99, 5.16]}, "along b (the most polarisable axis in PBEsol)": {"static_permittivity's_numerical_range": {"PBEsol": [23.8, 24.9]}}, "its_share_of_the_ions'_permittivity": {"PBEsol": [0.12, 0.17, 0.12]}, "space_group": {"r²SCAN+rVV10": "P1, with a polar distortion", "PBEsol": "P1, with a polar distortion", "LDA": "P1, with a polar distortion"}, "a_b_c_A": {"PBEsol": [3.648, 3.863, 10.519]}, "angles_deg": {"PBEsol": [95.6, 88.9, 92.7]}, "notes_on_the_results": {"doubts": ["From some starts the learned potential relaxed the anatase cell into another structure, which it put about 166 meV per formula unit lower, so that cell is probably only metastable.", "The anatase cell may be better seen as another phase, since in r²SCAN+rVV10 1 of its Ti's octahedra has twisted into a trigonal prism.", "The anatase cell is partly rebuilt, since its framework has 2 bonds that the ideal phase lacks."]}, "run_times": ["a search with the learned potential PET-MAD (23 atoms): 169 s on 16 vCPUs (AMD EPYC).", "a search with the learned potential PET-MAD (23 atoms): 196 s on 32 vCPUs (Intel Xeon).", "PBEsol relaxation in VASP, 6 runs (23 atoms): 172 to 600 s each on 16 vCPUs (AMD EPYC).", "PBEsol forces on displaced atoms in VASP, 5 runs (23 atoms): 1,149 to 2,025 s each on 16 vCPUs (AMD EPYC).", "r²SCAN+rVV10 relaxation in VASP (23 atoms): 1,157 s on 16 vCPUs (AMD EPYC).", "PBEsol permittivity and Born charges by perturbation theory in VASP, 2 runs (23 atoms): 516 to 691 s each on 16 vCPUs (AMD EPYC, Intel Xeon).", "r²SCAN+rVV10 forces on displaced atoms in VASP, 9 runs (23 atoms): 456 to 1,193 s each on 16 vCPUs (AMD EPYC, Intel Xeon).", "r²SCAN+rVV10 relaxation under constant forces in VASP, 2 runs (23 atoms): 540 to 745 s each on 16 vCPUs (Intel Xeon).", "r²SCAN+rVV10 levels on a fine mesh in VASP (23 atoms): 442 s on 16 vCPUs (Intel Xeon).", "PBEsol relaxation under constant forces in VASP, 2 runs (23 atoms): 134 to 152 s each on 16 vCPUs (AMD EPYC, Intel Xeon).", "PBEsol levels on a fine mesh in VASP, 2 runs (23 atoms): 307 to 322 s each on 16 vCPUs (AMD EPYC).", "LDA relaxation in VASP (23 atoms): 321 s on 16 vCPUs (AMD EPYC).", "LDA forces on displaced atoms in VASP, 8 runs (23 atoms): 90 to 624 s each on 16 vCPUs (AMD EPYC, Intel Xeon).", "LDA permittivity and Born charges by perturbation theory in VASP (23 atoms): 650 s on 16 vCPUs (AMD EPYC).", "LDA relaxation under constant forces in VASP, 2 runs (23 atoms): 136 to 141 s each on 16 vCPUs (AMD EPYC).", "LDA levels on a fine mesh in VASP (23 atoms): 341 s on 16 vCPUs (AMD EPYC).", "HSE06 single point in VASP (23 atoms): 554 s on 32 vCPUs (AMD EPYC).", "dielectric-dependent hybrid single point in VASP (23 atoms): 694 s on 32 vCPUs (AMD EPYC).", "a relaxation with the learned potential PET-MAD (23 atoms): 38 s on 8 vCPUs (Intel Xeon)."]}